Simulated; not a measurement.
{"series": "Y on Al's site in different crystals, at a charge of 0, as a scatterer of heat", "what_changes": "the host, in order of its own conductivity", "about": "These values are gathered from the members' own records, and the series may have further members that aren't given here. A pair of members is compared in the methods that have both. The methods disagree on it if two put it in opposite orders, each by more than any stated margin, and it's otherwise too close to tell if one is within that margin. Signs are counted likewise. A percentage is null where the mean size is within the margin. Agreement between methods doesn't show that they're right.", "quantities": [{"quantity": "the thermal resistivity that 1e20 defects per cm³ add at 300 K, in m K/kW", "methods_and_checks": ["Each value is from VASP's force constants in that method, our T-matrix for one defect, and phono3py's Boltzmann equation, with our own sum over the three lowest branches. HSE06 and PBEsol take part of their force constants from r²SCAN, so the three aren't independent. Scattering by free carriers is left out, and for dopants that give them the measured added resistivity is typically four times r²SCAN's. For other impurities r²SCAN's is typically off by a factor of 1.6, either way. Both missed our pass mark of 1.5. Defects nearly always lower the conductivity, so the tally of signs says little here."], "members": [{"member": "Al2O3", "r²SCAN": 10.1, "HSE06": 10.2, "PBEsol": 10.5}, {"member": "AlP", "r²SCAN": 13.2, "HSE06": 13.0, "PBEsol": 14.8}, {"member": "AlN", "r²SCAN": 4.8, "HSE06": 4.83, "PBEsol": 5.16}], "agreement": {"all methods": {"on_each_member's_sign": {"agree": 3, "disagree": 0}, "on_each_pair's_order": {"agree": 3, "disagree": 0}}, "HSE06 against r²SCAN": {"on_each_member's_sign": {"agree": 3, "disagree": 0}, "on_each_pair's_order": {"agree": 3, "disagree": 0}, "mean_difference": -0.0233, "mean_absolute_difference_as_percent_of_the_mean_size": 1.2, "mean_absolute_difference_in_changes_between_members_as_percent_of_their_mean_size": 3.6}, "PBEsol against r²SCAN": {"on_each_member's_sign": {"agree": 3, "disagree": 0}, "on_each_pair's_order": {"agree": 3, "disagree": 0}, "mean_difference": 0.787, "mean_absolute_difference_as_percent_of_the_mean_size": 8.4, "mean_absolute_difference_in_changes_between_members_as_percent_of_their_mean_size": 14.8}}}, {"quantity": "the fall in the conductivity, as a mean over directions, at 300 K with 1e20 defects per cm³, in per cent", "methods_and_checks": ["Each value is from VASP's force constants in that method, our T-matrix for one defect, and phono3py's Boltzmann equation, with our own sum over the three lowest branches. HSE06 and PBEsol take part of their force constants from r²SCAN, so the three aren't independent. Scattering by free carriers is left out, and for dopants that give them the measured added resistivity is typically four times r²SCAN's. For other impurities r²SCAN's is typically off by a factor of 1.6, either way. Both missed our pass mark of 1.5. Defects nearly always lower the conductivity, so the tally of signs says little here."], "members": [{"member": "Al2O3", "r²SCAN": 28.2, "HSE06": 27.2, "PBEsol": 27.3}, {"member": "AlP", "r²SCAN": 58.6, "HSE06": 58.1, "PBEsol": 55.6}, {"member": "AlN", "r²SCAN": 61.9, "HSE06": 61.7, "PBEsol": 61.4}], "agreement": {"margin": 1.0, "all methods": {"on_each_member's_sign": {"agree": 3, "disagree": 0}, "on_each_pair's_order": {"agree": 3, "disagree": 0}}, "HSE06 against r²SCAN": {"on_each_member's_sign": {"agree": 3, "disagree": 0}, "on_each_pair's_order": {"agree": 3, "disagree": 0}, "mean_difference": -0.567, "mean_absolute_difference_as_percent_of_the_mean_size": 1.1, "mean_absolute_difference_in_changes_between_members_as_percent_of_their_mean_size": 2.4}, "PBEsol against r²SCAN": {"on_each_member's_sign": {"agree": 3, "disagree": 0}, "on_each_pair's_order": {"agree": 3, "disagree": 0}, "mean_difference": -1.47, "mean_absolute_difference_as_percent_of_the_mean_size": 3.0, "mean_absolute_difference_in_changes_between_members_as_percent_of_their_mean_size": 7.4}}}, {"quantity": "the guest's mean stiffness against being moved alone, as a change in per cent from that of the atom that it replaces", "methods_and_checks": ["Each value is from VASP's force constants in that method, our T-matrix for one defect, and phono3py's Boltzmann equation, with our own sum over the three lowest branches. HSE06 and PBEsol take part of their force constants from r²SCAN, so the three aren't independent. Scattering by free carriers is left out, and for dopants that give them the measured added resistivity is typically four times r²SCAN's. For other impurities r²SCAN's is typically off by a factor of 1.6, either way. Both missed our pass mark of 1.5."], "members": [{"member": "Al2O3", "r²SCAN": 25.0, "HSE06": 26.0, "PBEsol": 25.0}, {"member": "AlP", "r²SCAN": -2.0, "HSE06": -2.0, "PBEsol": -2.0}, {"member": "AlN", "r²SCAN": 4.0, "HSE06": 5.0, "PBEsol": 6.0}], "agreement": {"margin": 2.0, "all methods": {"on_each_member's_sign": {"agree": 2, "disagree": 0, "too_close_to_tell": 1}, "on_each_pair's_order": {"agree": 3, "disagree": 0}}, "HSE06 against r²SCAN": {"on_each_member's_sign": {"agree": 2, "disagree": 0, "too_close_to_tell": 1}, "on_each_pair's_order": {"agree": 3, "disagree": 0}, "mean_difference": 0.667, "mean_absolute_difference_as_percent_of_the_mean_size": 6.5, "mean_absolute_difference_in_changes_between_members_as_percent_of_their_mean_size": 3.7}, "PBEsol against r²SCAN": {"on_each_member's_sign": {"agree": 2, "disagree": 0, "too_close_to_tell": 1}, "on_each_pair's_order": {"agree": 3, "disagree": 0}, "mean_difference": 0.667, "mean_absolute_difference_as_percent_of_the_mean_size": 6.5, "mean_absolute_difference_in_changes_between_members_as_percent_of_their_mean_size": 7.4}}}]}